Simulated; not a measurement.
{"formula": "Ca4Mg2Ag5", "space_group": "Ibam", "property": "relaxed structure and formation energy", "method": {"name": "r²SCAN", "program": "dft", "known_error": "On alloys and other crystals with few anions or none in our tests, it missed measured formation enthalpies by 0.05 eV per atom and volumes by 1.5% on average. Its competing phases and elements may have used any of our builds. Put on one zero, their energies agreed within 0.13 meV per atom in nine of ten, but about one magnetic run in fifty ended in another state."}, "notes": ["A learned potential took the relaxation's first steps, and DFT finished it. No distortion of lower symmetry was looked for, except any that an order of spins or orbitals brings, so the crystal may be unstable against one.", "The hull is built from a list of measured and predicted phases of these elements, in the same method. Most of those were relaxed by a learned potential and then loosely by DFT, which in a few left the potential's cell as it was.", "In our tests the cohesive energies of 22 transition metals missed by 0.4 eV per atom on average, and a compound carries its elements' errors in proportion.", "The states at the Fermi level are averaged over about 0.1 eV.", "A label such as Ca1 counts that element's sites, in the structure's order.", "The formation energy is relative to fcc Ca, hcp Mg and fcc Ag.", "Our list of phases has no other structure of this formula, so none was compared."], "structure": {"cell": {"a": 9.206, "b": 19.616, "c": 5.844}, "sites": [["Ca", "8j", 0.1262, 0.1524, 0], ["Ca", "8j", 0.2371, 0.436, 0], ["Mg", "8g", 0, 0.3062, 0.25], ["Ag", "4a", 0, 0, 0.25], ["Ag", "8j", 0.0794, 0.5702, 0], ["Ag", "8j", 0.2035, 0.7825, 0]], "relaxed_in": "r²SCAN", "before_relaxation": {"source": "a calculated one from the Alexandria database", "space_group": "Ibam", "cell": {"a": 9.304, "b": 19.725, "c": 5.884}, "sites": [["Ca", "8j", 0.1229, 0.1512, 0], ["Ca", "8j", 0.2353, 0.4369, 0], ["Mg", "8g", 0, 0.3048, 0.25], ["Ag", "4a", 0, 0, 0.25], ["Ag", "8j", 0.0822, 0.5736, 0], ["Ag", "8j", 0.2025, 0.783, 0]]}}, "values": {"formation_energy_eV_per_atom": -0.227, "energy_above_hull_meV_per_atom": 52, "cohesive_energy_eV_per_atom": 2.6, "band_gap_eV": 0.0, "states_at_fermi_level_per_eV_per_atom": 0.52, "unenhanced_sommerfeld_coefficient_mJ_per_K2_per_mol_of_atoms": 1.22, "density_g_per_cm3": 4.71, "volume_Å3_per_atom": 23.99, "magnetic_order": "none", "dimensions_of_bonding": 3, "is_polar": false, "nearest_neighbours_Å": {"Ag–Ag": 2.92, "Ca–Ag": 2.92, "Mg–Ag": 2.92, "Mg–Mg": 2.92}, "neighbours": {"Ca1": "7 Ag at 3.00 to 3.52 Å, 2 Mg at 3.55 Å and 4 Ca (2 at 3.62 and 2 at 3.73 Å)", "Ca2": "7 Ag at 2.92 to 3.27 Å and 2 Ca at 3.62 Å", "Mg": "2 Mg at 2.92 Å, 6 Ag (2 at 2.92, 2 at 2.94 and 2 at 3.13 Å) and 2 Ca at 3.55 Å", "Ag1": "2 Ag at 2.92 Å and 8 Ca (4 at 3.09 and 4 at 3.52 Å)", "Ag2": "5 Ca at 2.92 to 3.27 Å, 2 Mg at 2.92 Å and 3 Ag (1 at 3.12 and 2 at 3.27 Å)", "Ag3": "4 Mg (2 at 2.94 and 2 at 3.13 Å), 5 Ca at 3.00 to 3.29 Å and 2 Ag at 3.30 Å"}, "lowest_mixture_of_other_formulas": [{"formula": "CaAg", "space_group": "Pnma", "share_of_atoms": 0.545, "formation_energy_eV_per_atom": -0.308, "structure_is_by_analogy": true}, {"formula": "CaMgAg", "space_group": "Pnma", "share_of_atoms": 0.273, "formation_energy_eV_per_atom": -0.267, "structure_is_from": "OQMD"}, {"formula": "MgAg", "space_group": "Pm-3m", "share_of_atoms": 0.182, "formation_energy_eV_per_atom": -0.211, "structure_is_from": "the Materials Project"}], "energy_above_that_mixture_meV_per_atom": 52}, "notes_on_the_results": {"notes": ["The CaAg in the mixture lies 2 meV per atom below a measured form, which is in space group Cmcm (COD 1509163).", "No lower state came from starting with parallel or opposed spins."]}, "run_times": {"relaxation_and_ground_state": ["The learned potential PET-MAD, first guess at the structure, which DFT may not use (22 atoms): 14 s on 4 vCPUs (AMD EPYC).", "r²SCAN single point, 2 runs (22 atoms): 24 s (64 k-points, light settings) and 83 s (24 k-points, spin-polarised) on 4 vCPUs (Intel Xeon).", "r²SCAN single point, 11 runs: from 18 s to 59 s (both of those: 22 atoms, 64 k-points, spin-polarised, light settings) on 16 vCPUs (Intel Xeon), summing to 6.0 min.", "r²SCAN relaxation (22 atoms, 80 k-points, 5 steps): 22 s on 16 vCPUs (Intel Xeon).", "r²SCAN single point with band energies (22 atoms, 96 k-points, bands at 77 k-points): 37 s on 16 vCPUs (Intel Xeon).", "Together these used 2.0 vCPU-hours."]}}